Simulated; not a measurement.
{"formula": "Ca3Cu2Ga7", "space_group": "R-3m", "property": "orbital make-up of the electronic states", "method": {"name": "r²SCAN, with Löwdin's projections of the states", "program": "our DFT code", "known_error": "In our tests on 61 crystals, our DFT code and VASP agreed within 0.05 eV on a centre and 1 point on a share nine times in ten, but another choice of orbitals often changes a share by 10 to 60% of itself, and typically moves a centre by 0.1 eV, or by 0.3 for an early metal's d and 0.7 for a metal's p."}, "notes": ["Our DFT code projects the states on free atoms' orbitals, made orthogonal by Löwdin's method, and our own script averages over energy, so counts and shares are approximate.", "A shell's centre is the mean energy of the middle 80% of its filled states, over all its element's atoms, and its marks are the means around their 10% and 90% points. Its count includes its share of the bonds, so a formally empty shell has one too.", "Energies are from the Fermi level, and states are counted down to −12 eV, or −17 for Ga 4s and Ga 4p. A shell may have gaps between its marks, so its centre is a mean and needn't be a level. Weight in a distant band can pull a mark far out, and the centre too.", "Densities of states are of both spins, and are converged to about 5%, except beside narrow peaks and in dips. Those at the Fermi level are averaged over about 0.1 eV, so beside a steep edge they take in its tail.", "The rest of the states lies in shells that aren't named, such as most elements' outer s, or in no orbital, as between the atoms. Most metals' empty p shells aren't projected on, so their neighbours' counts and shares take in part of that weight.", "The empty d shell of Ca is projected on for the shares, and not for the counts.", "The d shell of Ca is wide enough to take in part of the neighbours' states, so its weight at the Fermi level can be too high."], "structure": {"cell": {"a": 5.491, "c": 25.404}, "sites": [["Ca", "3a", 0, 0, 0], ["Ca", "6c", 0, 0, 0.1427], ["Cu", "6c", 0, 0, 0.3365], ["Ga", "3b", 0, 0, 0.5], ["Ga", "18h", 0.1626, 0.8374, 0.2553]], "relaxed_in": "r²SCAN", "starting_structure": "a calculated one from the Alexandria database"}, "values": {"filled_shells": {"Cu 3d": {"electrons_per_atom": 9.7, "centre_eV": -3.46, "lower_mark_eV": -4.3, "upper_mark_eV": -2.5}, "Ga 4s": {"electrons_per_atom": 1.2, "centre_eV": -6.37, "lower_mark_eV": -9.8, "upper_mark_eV": -1.7}, "Ga 4p": {"electrons_per_atom": 2.5, "centre_eV": -3.2, "lower_mark_eV": -7.9, "upper_mark_eV": -0.6}}, "states_at_the_fermi_level_per_eV_per_atom": 0.33, "mean_states_per_eV_per_atom_in_ranges_from_the_fermi_level": {"−1.5 to 0 eV": 0.4, "−0.3 to 0 eV": 0.35, "0 to 0.3 eV": 0.3, "0 to 1.5 eV": 0.29}, "shares_at_the_fermi_level_percent": {"Ga 4p": 53, "Ca 3d": 26, "Ga 4s": 11, "Cu 3d": 4, "the rest": 6}, "states_at_the_fermi_level_per_eV_per_atom_of_its_element": {"Ca 3d": 0.34, "Cu 3d": 0.079, "Ga 4s": 0.06, "Ga 4p": 0.3}}, "ground_state": {"method": "r²SCAN", "program": "our DFT code", "energy_above_hull_meV_per_atom": 65, "magnetic_order": "none"}, "notes_on_the_results": {"notes": ["Within 1.5 eV of the Fermi level the density of states, per eV and atom and averaged over about 0.1 eV, is highest (0.45) at −1.25 eV. Within 1.5 eV of the Fermi level it is lowest (0.26) at +0.95 eV."]}, "run_times": {"this_property": ["Our DFT code, r²SCAN single point with density of states, 2 runs (12 atoms, 8×8×8 k-mesh, 14×14×14 k-mesh for the density of states): 36 to 40 s each on 16 vCPUs (AMD EPYC).", "Of these, the runs added for the analysis of the shells (methods run: r²SCAN) used 9.6 vCPU-minutes.", "Of these, the runs added for the analysis of the Fermi level (methods run: r²SCAN) used 11 vCPU-minutes.", "A calculation may also rest on runs that weren't added for it."]}}